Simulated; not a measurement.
{"formula": "Ga8Al", "space_group": "I4/mmm", "property": "electric field gradients and quadrupole couplings", "method": {"name": "r²SCAN", "program": "dft", "known_error": "In our tests on 74 crystals, 83 quadrupole couplings of various elements lay typically 10% from the measured ones, and within 25% four times in five, though small ones can be far off."}, "notes": ["The gradients are for atoms at rest. Vzz is the tensor's principal value of largest size. A coupling is the size of eQVzz/h, for the isotope's tabulated quadrupole moment Q (Stone, IAEA, INDC(NDS)-0833, 2021). A site's number counts its element's sites in the structure's order."], "caution": "Some of these results are doubtful; see the notes after them.", "structure": {"cell": {"a": 10.798, "c": 2.756}, "sites": [["Ga", "8h", 0.3352, 0.3352, 0], ["Ga", "8i", 0.3334, 0, 0], ["Al", "2a", 0, 0, 0]], "relaxed_in": "r²SCAN", "starting_structure": "a calculated one from the Alexandria database"}, "values": {"sites": {"Ga1": {"Vzz_1e21_V_per_m2": 1.71, "asymmetry": 0.61, "isotope": "69Ga", "quadrupole_coupling_size_MHz": 7.09, "highest_NQR_line_MHz": 3.76}, "Ga2": {"Vzz_1e21_V_per_m2": -1.81, "asymmetry": 0.09, "isotope": "69Ga", "quadrupole_coupling_size_MHz": 7.5, "highest_NQR_line_MHz": 3.75}, "Al": {"Vzz_1e21_V_per_m2": -1.23, "asymmetry": 0.0, "Vzz_axis": "along c (towards a neighbouring Al)", "isotope": "27Al", "quadrupole_coupling_size_MHz": 4.37, "highest_NQR_line_MHz": 1.31}}}, "ground_state": {"method": "r²SCAN", "program": "dft", "energy_above_hull_meV_per_atom": 151, "magnetic_order": "none"}, "notes_on_the_results": {"notes": ["By Löwdin's projections, Al's p orbital along the axis of Vzz holds 0.67 electrons, and the two across it 0.59 each on average. These counts move charge from anions to cations, so they compare only between sites with like neighbours, and to about 0.03 electron. In our tests an imbalance of under 0.2 electron followed the gradient poorly.", "At Ga1 and Ga2, a coarser mesh of k-points may change the gradient by up to a quarter, or by 0.04 × 10²¹ V/m² where it is small.", "The remaining notes are on the crystal's structure and ground state.", "The crystal's relaxation moved far from the starting structure.", "Another structure of this formula, one from Alexandria in space group P-1, lies 39 meV per atom below the crystal."]}, "run_times": {"this_property": ["r²SCAN single point with electric field gradients, 2 runs (9 atoms): 5 s (1,536 k-points) and 13 s (2,560 k-points) on 16 vCPUs.", "r²SCAN single point (9 atoms, 648 k-points): 28 s on 4 vCPUs (Intel Xeon).", "Together these used 6.7 vCPU-minutes."]}}